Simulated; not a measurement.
{"formula": "BaAgAs", "space_group": "P6_3/mmc", "property": "Seebeck coefficient against doping and temperature", "of": {"carriers": "electrons"}, "method": {"name": "Boltzmann equation at a constant relaxation time, on HSE06's bands with spin–orbit coupling, as our own script fitted them to its levels and r²SCAN's", "program": "The DFT code and BoltzTraP2 26.3.1", "known_error": "In our tests on 16 doped crystals with gaps under 1 eV in r²SCAN, it missed 66 measured coefficients by 20 μV/K in the median, and nine in ten by under 70. Our checks add no k-points between the lines that a note describes, so a value can occasionally be off by several times what they show, above all where many bands cross near an edge, as in a supercell."}, "notes": ["Each mass is that of one parabolic band with as many electrons and the same conductivity or Seebeck coefficient. Those are of the electrons alone, and count the undoped crystal's own among them.", "The values without an axis are for grains of all orientations side by side.", "While one sign of carrier conducts, the coefficient depends on how the relaxation time changes with energy, and not on its length. The second set of values has scattering in proportion to the density of states, which in doped crystals missed measurements by more, nearly always falling short, and sometimes had the wrong sign.", "Doping only moves the Fermi level in the static crystal's bands, which is crude at 10²¹ per cm³. Phonon drag and polarons are left out, and whether the crystal can be so doped or so heated isn't calculated."], "caution": "Some of these results are doubtful; see the notes after them.", "values": {"net_doping_per_cm3": [1e+18, 1e+19, 1e+20, 1e+21], "seebeck_coefficient_microvolt_per_K": {"300 K": [-373, -243, -144, -58], "600 K": [-606, -416, -246, -110], "900 K": [-232, -492, -314, -152]}, "seebeck_coefficient_with_scattering_by_density_of_states_microvolt_per_K": {"300 K": [-191, -27, 44, -10], "600 K": [-373, -182, -20, -15], "900 K": [90, -260, -102, -22]}, "seebeck_coefficient_by_axis_microvolt_per_K": {"a": {"300 K": [-371, -242, -144, -61], "600 K": [-608, -418, -248, -115], "900 K": [-231, -495, -318, -155]}, "c": {"300 K": [-387, -253, -142, -31], "600 K": [-591, -399, -222, -62], "900 K": [-241, -459, -278, -112]}}, "conductivity_over_relaxation_time_1e18_per_ohm_m_s": {"300 K": [0.15, 1.1, 7.6, 52], "600 K": [0.073, 0.71, 6.3, 47], "900 K": [0.11, 0.55, 5.2, 42]}, "conductivity_over_relaxation_time_by_axis_1e18_per_ohm_m_s": {"a": {"300 K": [0.2, 1.5, 10, 70], "600 K": [0.097, 0.95, 8.4, 64], "900 K": [0.15, 0.74, 7.0, 58]}, "c": {"300 K": [0.049, 0.39, 2.8, 15], "600 K": [0.024, 0.24, 2.1, 12], "900 K": [0.032, 0.16, 1.5, 9.7]}}, "undoped_seebeck_coefficient_microvolt_per_K": {"300 K": 55, "600 K": 147, "900 K": 126}, "undoped_seebeck_coefficient_with_scattering_by_density_of_states_microvolt_per_K": {"300 K": -251, "600 K": 274, "900 K": 273}, "undoped_seebeck_coefficient_by_axis_microvolt_per_K": {"a": {"300 K": 84, "600 K": 156, "900 K": 128}, "c": {"300 K": -255, "600 K": 58, "900 K": 106}}, "undoped_conductivity_over_relaxation_time_1e18_per_ohm_m_s": {"300 K": 2.4e-06, "600 K": 0.0057, "900 K": 0.11}, "undoped_conductivity_over_relaxation_time_by_axis_1e18_per_ohm_m_s": {"a": {"300 K": 3.3e-06, "600 K": 0.0078, "900 K": 0.16}, "c": {"300 K": 6.2e-07, "600 K": 0.0016, "900 K": 0.031}}, "undoped_carriers_of_each_sign_per_cm3": {"300 K": 7000000000000.0, "600 K": 2.7e+16, "900 K": 6.7e+17}, "fermi_level_above_the_conduction_band_bottom_eV": {"300 K": [-0.02, 0.05, 0.13, 0.28], "600 K": [-0.17, -0.05, 0.08, 0.26], "900 K": [-0.34, -0.18, 0.0, 0.22]}, "conductivity_mass_in_electron_masses": {"300 K": [0.19, 0.25, 0.37, 0.55], "600 K": [0.39, 0.4, 0.45, 0.6], "900 K": [0.52, 0.52, 0.54, 0.67]}, "seebeck_mass_in_electron_masses": {"300 K": [0.39, 0.64, 1.2, 2.0], "600 K": [1.2, 1.3, 1.5, 2.0], "900 K": [1.7, 1.7, 1.8, 2.1]}, "highest_power_factor_over_relaxation_time_1e10_W_per_m_K2_s": {"300 K": 20, "600 K": 58, "900 K": 97}, "doping_at_that_power_factor_per_cm3": {"300 K": 4e+20, "600 K": 7e+20, "900 K": 1e+21}, "seebeck_coefficient_at_that_power_factor_microvolt_per_K": {"300 K": -90, "600 K": -126, "900 K": -152}, "with_a_coefficient_of_at_least_100_microvolt_per_K": {"highest_power_factor_over_relaxation_time_1e10_W_per_m_K2_s": {"300 K": 19}, "doping_at_that_power_factor_per_cm3": {"300 K": 3e+20}, "seebeck_coefficient_at_that_power_factor_microvolt_per_K": {"300 K": -100}}, "gap_of_these_bands_eV": 0.65}, "structure": {"cell": {"a": 4.607, "c": 8.91}, "sites": [["Ba", "2a", 0, 0, 0], ["Ag", "2c", "1/3", "2/3", 0.25], ["As", "2d", "1/3", "2/3", 0.75]], "relaxed_in": "r²SCAN+rVV10", "starting_structure": "a measured one from the Crystallography Open Database"}, "ground_state": {"method": "r²SCAN+rVV10", "program": "dft", "energy_above_hull_meV_per_atom": 0, "magnetic_order": "none"}, "notes_on_the_results": {"notes": ["The bands are r²SCAN's, corrected by a fit to HSE06's own levels at 42 k-points. Near the edges the fit misses a point that is left out of it by about 7 meV, on average.", "The bands have a gap of 0.65 eV, against a gap of 0.36 eV in r²SCAN with spin–orbit coupling. HSE06 was made self-consistent on a thin k-mesh, which can widen a narrow gap by about 0.05 eV.", "Within 0.3 eV of their bottom, the conduction bands have minima at Γ (one valley), at M (3 valleys, 0.08 eV higher) and at M (3 valleys, 0.15 eV higher). Valleys with a barrier of under 15 meV between them count as one. Where two bands cross, the interpolation can make the crossing look like a valley.", "The sums count the calculated bands' states within 1.2 eV of the band edges, with BoltzTraP2's limit on the Fermi function's argument (fd._FD_XMAX) set to 60. For the second set, our script finds the mean squared velocity at each energy in bins of 0.005 meV, on up to eight randomly shifted k-meshes.", "BoltzTraP2 interpolated the bands from 265 k-points that symmetry leaves distinct, and misses further points near the edges by about 1 meV. The crystal's lattice planes lie up to 8.9 Å apart, so each k-point near a band edge was put on a line of 20 across the zone, at right angles to those planes. As a check, the sums were repeated with lines of half as many, and with a Fourier series that is smoother from one line to the next, each time with other random shifts. That changes the given tables of Seebeck coefficients and conductivities by 4% or less, with a coefficient's size taken as at least 86 μV/K and at most 500.", "The undoped crystal's own electrons and holes change the coefficient by 10 μV/K or more up to 10¹⁹ per cm³ at 900 K, and the second set's often at heavier doping and lower temperature too. Those values hang on the gap, and on giving electrons and holes the same relaxation time.", "The undoped values hang on the gap, and the coefficient above all on the assumption that electrons and holes have the same relaxation time. At 300 K the two sets disagree even in its sign, so the bands alone don't settle it. At 300 and 600 K they hold only for a perfect crystal, since a real one's defects can outnumber so few carriers.", "The highest power factor is sought among the dopings of 10¹⁷ to 10²¹ per cm³ that give the coefficient the carriers' own sign, and leave the Fermi level within 0.5 eV of the gap. At 900 K it is still rising at one of those limits. At 300 K its coefficient is under 100 μV/K in size, so the carriers' own conduction of heat would leave a poor thermoelectric.", "The remaining notes are on the crystal's structure and ground state.", "In r²SCAN+rVV10, a gap as narrow as this crystal's is often half the real one, or less."]}, "run_times": {"this_property": ["r²SCAN single point, 2 runs (6 atoms): 6 s (75 k-points) and 8 s (320 k-points) on 4 vCPUs (AMD EPYC).", "r²SCAN single point with band energies, 2 runs (6 atoms, 196 k-points): 8 s (bands at 3 k-points) and 19 s (bands at 76 k-points) on 4 vCPUs (AMD EPYC).", "r²SCAN+SOC single point with band energies, 4 runs (6 atoms, 196 k-points): from 9 s (bands at 30 k-points) to 49 s (bands at 88 k-points) on 16 vCPUs, summing to 2.0 min.", "r²SCAN+SOC single point with band energies, 5 runs (6 atoms, 196 k-points): from 14 s (bands at 8 k-points) to 27 s (bands at 12 k-points) on 4 vCPUs (AMD EPYC), summing to 98 s.", "Gaussian-process model of a hybrid's correction to the bands, 3 runs: 1 s each on 4 vCPUs, summing to 3 s.", "HSE06+SOC single point with band energies, 2 runs (6 atoms, 32 k-points, light settings): 59 s (bands at 15 k-points) and 81 s (bands at 19 k-points) on 16 vCPUs (AMD EPYC).", "BoltzTraP2, band interpolation and Boltzmann transport, 3 runs (6 atoms, 7 bands): from 20 s to 33 s (both of those: 265 irreducible k-points) on 4 vCPUs (AMD EPYC), summing to 77 s.", "BoltzTraP2, band interpolation and search for valleys (6 atoms, 7 bands, 96 irreducible k-points): 11 s on 4 vCPUs (AMD EPYC).", "Together these used 85 vCPU-minutes."]}}